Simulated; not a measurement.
{"material": "amorphous Si₇₁Sr₂₉ oxynitride with 59% N", "family": "silicate glasses and oxynitrides", "design": {"base": "Si", "second": "Sr", "second_percent": 29, "third": null, "third_percent": 0, "fourth": null, "fourth_percent": 0, "nitrogen": 59}, "nominal_atomic_percent": {"N": 33.57, "O": 23.33, "Si": 30.6, "Sr": 12.5}, "method": "The learned potential PET-MAD-S 1.6 cooled 6 melts of about 101 atoms (starting temperature 3800 to 4200 K) at 83 to 92 K/ps, with its pressure corrected to DFT's, to 45% of their starting temperature, and then to 300 K in a few ps. r²SCAN+rVV10 then relaxed each glass's atoms and volume at 0 K. Springs kept the hot anions from pairing. So fast a quench leaves more disorder than a real glass has, and the composition may really crystallise or unmix. VASP then calculated the cells in r²SCAN+rVV10 at one k-point, without spin. A cell counts as relaxed if no force is over 0.15 eV/Å. A learned potential proposes how the ions follow a strain or a field, and directions in which it slides are pinned. That can leave one cell's modulus a fifth too high. The moduli are Voigt's averages, an upper bound. Neighbours are counted within 1.32 times the cation's usual distance to its three nearest anions, and their means are over the cations. The mean bond length averages each kind of bond's median. The formation energy is from the elements' crystals and molecules, whose runs had their own cutoff and k-meshes, with no correction. The electrons' responses are plain r²SCAN's. The spectrum is of independent electrons on a finer mesh, with the empty bands raised by HSE06's shift. Tauc's line is fitted where α is 30,000 to 200,000 per cm, and no gap is given where it ends well below the cells' lowest transitions. The index is at 633 nm, from ε∞ in a finite field, with that spectrum's dispersion.", "check_against_measurements": {"summary": "Against measurements on dense films and bulk glasses of oxides and oxynitrides, this method's mean error, and its root-mean-square error in a change, were: density 1% low and 5% (45 cases); Young's modulus 18% low and 21% (29 cases); index 1% high and 3% (34 cases); dielectric constant κ 3% low and 37% (76 cases); Tauc gap 13% low and 23% (31 cases, and 1 with no value). Over amorphous materials of all sorts, they were 1% high and 2% for 50 bond lengths, and 1% high and 13% for 53 coordination numbers. No formation energy or thermal conductivity was compared.", "properties": {"density": {"bar": "met", "least_change_taken_as_resolved": "12%"}, "Young's modulus": {"bar": "missed, with an error in a change of 21% (23% among films), against a bar of 11% and 64% for predicting no change", "least_change_taken_as_resolved": "26%"}, "refractive index": {"bar": "missed, with an error in a change of 4.1% among films, against a bar of 3.5% and 19% for predicting no change", "least_change_taken_as_resolved": "7%"}, "dielectric constant κ": {"bar": "missed, with an error in a change of 37% (45% among films), against a bar of 15% and 90% for predicting no change", "least_change_taken_as_resolved": "45%"}, "Tauc gap": {"bar": "missed, with an error in a change of 23%, against a bar of 9% and 39% for predicting no change", "least_change_taken_as_resolved": "26%"}, "mean bond length": {"bar": "missed, with an error in a change of 2.7% among films, against a bar of 2% and 22% for predicting no change", "least_change_taken_as_resolved": "4%"}, "mean coordination number": {"bar": "missed, with an error in a change of 13% (15% among films), against a bar of 10% and 69% for predicting no change", "least_change_taken_as_resolved": "17%"}}}, "density_g_per_cm3": {"mean": 3.419, "standard_error": 0.048, "cells": 6}, "youngs_modulus_gpa": {"mean": 116.332, "standard_error": 4.826, "cells": 6}, "refractive_index": {"mean": 1.856, "standard_error": 0.007, "cells": 4}, "static_dielectric_constant": {"mean": 9.784, "standard_error": 0.35, "cells": 4}, "tauc_gap_ev": {"mean": 4.463, "standard_error": 0.123, "cells": 4}, "mean_coordination": {"mean": 4.866, "standard_error": 0.059, "cells": 6}, "mean_bond_length_angstrom": {"mean": 2.118, "standard_error": 0.012, "cells": 6}, "formation_energy_ev_per_atom": {"mean": -1.957, "standard_error": 0.012, "cells": 6}, "reuss_lower_bound_on_youngs_modulus_gpa": 107.113, "neighbours": {"N": {"Si": {"number": 2.412, "median_distance_angstrom": 1.72}, "Sr": {"number": 1.461, "median_distance_angstrom": 2.739}}, "O": {"Si": {"number": 1.761, "median_distance_angstrom": 1.666}, "Sr": {"number": 1.655, "median_distance_angstrom": 2.645}}, "Si": {"N": {"number": 2.645, "median_distance_angstrom": 1.72}, "O": {"number": 1.344, "median_distance_angstrom": 1.666}}, "Sr": {"N": {"number": 3.921, "median_distance_angstrom": 2.739}, "O": {"number": 3.092, "median_distance_angstrom": 2.645}}}, "spectrum": {"note": "Near and below the gap it includes the defect states that so fast a quench leaves.", "photon_energy_ev": [3.5, 4.0, 4.5, 5.0, 5.5, 6.0, 6.5, 7.0, 7.5], "epsilon_2": [0.006, 0.018, 0.067, 0.155, 0.415, 0.811, 1.344, 1.792, 2.387]}, "notes_on_the_results": {"remarks": ["HSE06's highest filled and lowest empty levels at Γ, which may be a defect's, lie 3.40, 3.70, 4.16, 3.74 eV apart in the cells. It puts the six levels on each side of the gap 0.91 eV further apart, on average, than r²SCAN does.", "Tauc's line is fitted to the cells' mean r²SCAN spectrum of independent electrons, raised by that much, where α is 30,000 to 200,000 cm⁻¹. α first reaches 10,000 cm⁻¹ at 4.70 eV and 100,000 cm⁻¹ at 5.90 eV.", "The cells' own indices are 1.842, 1.874, 1.847, 1.860, and those cells' mean density is 3.421 g/cm³."]}, "run_times": ["melt and quench on the learned potential PET-MAD-S 1.6 (with VASP's single points, to correct its pressure), 6 runs (100 to 102 atoms): 6,196 to 7,216 s each on 4 vCPUs (AMD EPYC).", "r²SCAN+rVV10 relaxation in VASP, 6 runs (100 to 102 atoms): 306 to 831 s each on 16 vCPUs (AMD EPYC, Intel Xeon).", "r²SCAN response to a field in VASP, 4 runs (100 to 102 atoms): 547 to 1,784 s each on 16 vCPUs (AMD EPYC, Intel Xeon).", "r²SCAN+rVV10 force constants in VASP, 4 runs (100 to 102 atoms): 424 to 631 s each on 16 vCPUs (AMD EPYC, Intel Xeon).", "r²SCAN+rVV10 elastic constants in VASP, 6 runs (100 to 102 atoms): 463 to 987 s each on 16 vCPUs (AMD EPYC).", "HSE06 levels in VASP, 4 runs (100 to 102 atoms): 143 to 281 s each on 16 vCPUs (AMD EPYC, Intel Xeon).", "r²SCAN optical spectrum in VASP, 4 runs (100 to 102 atoms): 493 to 1,038 s each on 16 vCPUs (AMD EPYC)."]}